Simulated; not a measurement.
{"formula": "ZrNb3C4", "space_group": "Cmmm", "property": "orbital make-up of the electronic states", "method": {"name": "r²SCAN, with Löwdin's projections of the states", "program": "our DFT code", "known_error": "In our tests on 61 crystals, our DFT code and VASP agreed within 0.05 eV on a centre and 1 point on a share nine times in ten, but another choice of orbitals often changes a share by 10 to 60% of itself, and typically moves a centre by 0.1 eV, or by 0.3 for an early metal's d and 0.7 for a metal's p."}, "notes": ["Our DFT code projects the states on free atoms' orbitals, made orthogonal by Löwdin's method, and our own script averages over energy, so counts and shares are approximate.", "A shell's centre is the mean energy of the middle 80% of its filled states, over all its element's atoms, and its marks are the means around their 10% and 90% points. Its count includes its share of the bonds, so a formally empty shell has one too.", "Energies are from the Fermi level, and states are counted down to −17 eV. A shell may have gaps between its marks, so its centre is a mean and needn't be a level. Weight in a distant band can pull a mark far out, and the centre too.", "Densities of states are of both spins, and are converged to about 5%, except beside narrow peaks and in dips. Those at the Fermi level are averaged over about 0.1 eV, so beside a steep edge they take in its tail.", "The rest of the states lies in shells that aren't named, such as most elements' outer s, or in no orbital, as between the atoms. Most metals' empty p shells aren't projected on, so their neighbours' counts and shares take in part of that weight."], "values": {"filled_shells": {"Zr 4d": {"electrons_per_atom": 2.8, "centre_eV": null, "lower_mark_eV": null, "upper_mark_eV": -1.6}, "Nb 4d": {"electrons_per_atom": 3.8, "centre_eV": null, "lower_mark_eV": null, "upper_mark_eV": -1.1}, "C 2p": {"electrons_per_atom": 3.3, "centre_eV": -4.15, "lower_mark_eV": -5.9, "upper_mark_eV": -1.8}}, "states_at_the_fermi_level_per_eV_per_atom": 0.36, "mean_states_per_eV_per_atom_in_ranges_from_the_fermi_level": {"−1.5 to 0 eV": 0.25, "−0.3 to 0 eV": 0.29, "0 to 0.3 eV": 0.36, "0 to 1.5 eV": 0.41}, "shares_at_the_fermi_level_percent": {"Nb 4d": 61, "C 2p": 26, "Zr 4d": 9, "the rest": 4}, "states_at_the_fermi_level_per_eV_per_atom_of_its_element": {"Zr 4d": 0.26, "Nb 4d": 0.59, "C 2p": 0.19}}, "structure": {"cell": {"a": 6.421, "b": 9.056, "c": 3.206}, "sites": [["Zr", "2a", 0, 0, 0], ["Nb", "2b", 0.5, 0, 0], ["Nb", "4f", 0.25, 0.25, 0.5], ["C", "4h", 0.2572, 0, 0.5], ["C", "4i", 0, 0.2537, 0]], "relaxed_in": "r²SCAN", "starting_structure": "a calculated one from the Alexandria database"}, "ground_state": {"method": "r²SCAN", "program": "our DFT code", "energy_above_hull_meV_per_atom": 9, "magnetic_order": "none"}, "notes_on_the_results": {"notes": ["Part of Zr 4d lies far down, among the s bands, which pull its lower mark down to −10.7 eV, and can pull its centre too, which comes out at −4.52 eV, so neither is given as a value.", "Part of Nb 4d lies far down, among the s bands, which pull its lower mark down to −10.0 eV, and can pull its centre too, which comes out at −4.46 eV, so neither is given as a value.", "Within 1.5 eV of the Fermi level the density of states, per eV and atom and averaged over about 0.1 eV, is highest (0.57) at the upper end of that range. Within 1.5 eV of the Fermi level it is lowest (0.13) at the lower end of that range."]}, "run_times": {"this_property": ["Our DFT code, r²SCAN single point with density of states (8 atoms, 539 k-points, 3,380-point k-mesh for the density of states): 13 s on 16 vCPUs (AMD EPYC)."]}}